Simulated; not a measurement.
{"formula": "Ta2Co3Ga", "space_group": "P6_3/mmc", "property": "orbital make-up of the electronic states", "method": {"name": "r²SCAN, with Löwdin's projections of the states", "program": "our DFT code", "known_error": "In our tests on 61 crystals, our DFT code and VASP agreed within 0.05 eV on a centre and 1 point on a share nine times in ten, but another choice of orbitals often changes a share by 10 to 60% of itself, and typically moves a centre by 0.1 eV, or by 0.3 for an early metal's d and 0.7 for a metal's p."}, "notes": ["Our DFT code projects the states on free atoms' orbitals, made orthogonal by Löwdin's method, and our own script averages over energy, so counts and shares are approximate.", "A shell's centre is the mean energy of the middle 80% of its filled states, over all its element's atoms, and its marks are the means around their 10% and 90% points. Its count includes its share of the bonds, so a formally empty shell has one too.", "Energies are from the Fermi level, and states are counted down to −12 eV, or −17 for Ta 5d, Ga 4s and Ga 4p. A shell may have gaps between its marks, so its centre is a mean and needn't be a level. Weight in a distant band can pull a mark far out, and the centre too.", "Densities of states are of both spins, and are converged to about 5%, except beside narrow peaks and in dips. Those at the Fermi level are averaged over about 0.1 eV, so beside a steep edge they take in its tail.", "The rest of the states lies in shells that aren't named, such as most elements' outer s, or in no orbital, as between the atoms. Most metals' empty p shells aren't projected on, so their neighbours' counts and shares take in part of that weight.", "These states are calculated without spin–orbit coupling, which would split Ta 5d.", "The remaining notes are on the crystal's structure and ground state.", "r²SCAN puts the magnetic metals Cr, Fe and Co too low in energy beside many of their compounds, so one that has been made can seem unstable, most of all where that element is among its competing phases.", "r²SCAN can give a metal moments that are too large, or that the real one lacks, and can choose the wrong order."], "structure": {"cell": {"a": 4.825, "c": 8.082}, "sites": [["Ta", "4f", "1/3", "2/3", 0.0695], ["Co", "6h", 0.827, 0.654, 0.25], ["Ga", "2a", 0, 0, 0]], "relaxed_in": "r²SCAN", "starting_structure": "a calculated one from the Materials Project"}, "values": {"filled_shells": {"Ta 5d": {"electrons_per_atom": 4.1, "centre_eV": -2.25, "lower_mark_eV": -5.3, "upper_mark_eV": -0.4}, "Co 3d": {"electrons_per_atom": 7.7, "centre_eV": -2.93, "lower_mark_eV": -4.7, "upper_mark_eV": -1.0}, "Ga 4s": {"electrons_per_atom": 1.2, "centre_eV": -7.77, "lower_mark_eV": -9.5, "upper_mark_eV": -3.0}, "Ga 4p": {"electrons_per_atom": 2.8, "centre_eV": -3.71, "lower_mark_eV": -6.5, "upper_mark_eV": -0.9}}, "states_at_the_fermi_level_per_eV_per_atom": 0.71, "mean_states_per_eV_per_atom_in_ranges_from_the_fermi_level": {"−1.5 to 0 eV": 0.88, "−0.3 to 0 eV": 0.93, "0 to 0.3 eV": 0.65, "0 to 1.5 eV": 0.87}, "shares_at_the_fermi_level_percent": {"Co 3d": 45, "Ta 5d": 40, "Ga 4p": 6, "the rest": 9}, "states_at_the_fermi_level_per_eV_per_atom_of_its_element": {"Ta 5d": 0.85, "Co 3d": 0.64, "Ga 4s": 0.012, "Ga 4p": 0.26}}, "ground_state": {"method": "r²SCAN", "program": "our DFT code", "energy_above_hull_meV_per_atom": 103, "magnetic_order": "ferromagnetic"}, "notes_on_the_results": {"notes": ["Within 1.5 eV of the Fermi level the density of states, per eV and atom and averaged over about 0.1 eV, is highest (1.14) at the lower end of that range. Within 1.5 eV of the Fermi level it is lowest (0.62) at −0.90 eV."]}, "run_times": {"this_property": ["Our DFT code, r²SCAN single point with density of states (12 atoms, 405 k-points, 2,048-point k-mesh for the density of states, spin-polarised): 24 s on 16 vCPUs (AMD EPYC)."]}}